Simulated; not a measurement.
{"formula": "ZnBeSe2", "space_group": "I-42d", "property": "point defect", "of": {"defect": "V on Zn's site"}, "method": {"name": "HSE06 supercell at one k-point, with the atoms held where r²SCAN left them after a search in PBEsol, and corrected for its size", "program": "VASP 6.6.1, with our DFT code for the band gap and the permittivities, and pydefect 0.10.1 for the correction", "known_error": "Twelve levels of V to Ni in five semiconductors, none an oxide or halide, lay 0.2 eV too near the valence band on average and up to 0.75."}, "notes": ["Charges from +3 to −3 were calculated, in a supercell of 48 atoms whose images lie 10.1 Å apart. There, at one mean-value k-point, away from Γ, VASP relaxed 41 defect structures with PBEsol, and then, with r²SCAN, the best at each charge that the defect held. A relaxation stops, often at its first step in the second functional, once it is predicted to gain under 4 meV more in the first or 8 meV in the second, and that gain is counted. One that runs out of steps may have up to 50 meV left. The size correction (after Kumagai and Oba) uses a static permittivity of 8.6 to 8.7 by axis.", "VASP then ran HSE06 on five of the defect's structures and on the perfect cell, with the atoms held. Those are the states that were stable in r²SCAN or might become so, with any other spin that lay lowest in PBEsol but that neither of the two could hold, and the hybrid hasn't tested any other charge. The valence-band top is the perfect cell's highest level, moved by r²SCAN's step from its k-point to the true top, and the gap of 3.6 eV is HSE06's by our DFT code.", "Where V has a partly filled d or f shell, its levels are less sure, since its structures and spins come from semilocal functionals, and a hybrid too can misplace such a shell.", "Only the nearest neighbours are listed, so longer bonds may be left out.", "The remaining notes are on the crystal's structure and ground state.", "The gap in r²SCAN is typically 20 to 30% too narrow, by our tests."], "caution": "Some of these results are doubtful; see the notes after them.", "structure": {"cell": {"a": 5.434, "c": 10.711}, "sites": [["Zn", "4a", 0, 0, 0], ["Be", "4b", 0, 0, 0.5], ["Se", "8d", 0.2815, 0.25, 0.125]], "relaxed_in": "r²SCAN", "starting_structure": "a calculated one, made by putting other elements into a structure from the Materials Project or the Crystallography Open Database and relaxing it with the learned potential PET-OMat"}, "values": {"host_band_gap_eV": 3.61, "stable_charges": [1, 0, -1], "transition_levels": [{"charges": "+1/0", "above_valence_band_eV": 1.24, "below_conduction_band_eV": 2.37}, {"charges": "0/-1", "above_valence_band_eV": 3.2, "below_conduction_band_eV": 0.41}]}, "ground_state": {"method": "r²SCAN", "program": "our DFT code", "energy_above_hull_meV_per_atom": 10, "magnetic_order": "none"}, "notes_on_the_results": {"notes": ["As the Fermi level rises through the gap, the defect's charge goes from +1 to 0, then −1. (+1/0) lies 1.24 eV above the valence-band top and 2.37 eV below the conduction-band bottom. (0/−1) lies 3.20 eV above the valence-band top and 0.41 eV below the conduction-band bottom.", "Counting from the valence-band top, the study from r²SCAN's energies, in the same gap, has (+1/0) at 1.47 eV; (0/−1) at 3.17 eV; (−1/−2) at 3.56 eV.", "At a charge of +1, with two unpaired electrons and 90% of the atoms' spin on one V, it has 4 Se at 2.46 Å, where Zn had 4 Se at 2.45 Å. At a charge of 0, with three unpaired electrons and 95% of the atoms' spin on one V, it has 4 Se at 2.52 to 2.55 Å, where Zn had 4 Se at 2.45 Å. At a charge of −1, with four unpaired electrons and 94% of the atoms' spin on one V, it has 4 Se at 2.55 Å, where Zn had 4 Se at 2.45 Å.", "HSE06 often makes so wide a gap too narrow, by a few tenths of an eV or, in the widest, by over 2 eV, so levels may lie further from one edge or both than is given, and one just inside the true gap may be missed."]}, "run_times": {"this_property": ["Our DFT code, r²SCAN single point (8 atoms, 75 k-points): 7 s on 4 vCPUs (AMD EPYC).", "Our DFT code, HSE06 single point with band energies (8 atoms, 32 k-points, bands at 1 k-point): 26 s on 16 vCPUs (AMD EPYC).", "Our DFT code, r²SCAN single point with band energies (8 atoms, 147 k-points, bands at 4 k-points): 8 s on 4 vCPUs (AMD EPYC).", "Our DFT code, r²SCAN DFPT Γ-point phonons, permittivity and Born charges with their ground state (8 atoms, 75 k-points, further k-points of its own for the field's response): 17 s on 16 vCPUs (AMD EPYC).", "pydefect, finite-size charge corrections, 49 runs: 2 to 3 s each on 4 vCPUs, summing to 2.0 min.", "Its runs, timed or not, include those on the perfect crystal, and the semilocal search for the defect's structures."]}}